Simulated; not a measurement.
{"title": "Sb dissolved in PtAl₂", "series": ["Guests in PtAl₂, on the Al site", "Guests in PtAl₂, on the Pt site", "Sb in intermetallic compounds, on a host atom's site"], "method": "Plane-wave PAW DFT in our DFT code, in a neutral periodic cell of the ideal crystal, of fixed size, at 0 K, with no zero-point energy or spin–orbit coupling. The learned potential PET-OMat-S 1.0 proposed starting structures, and gives none of the values. r²SCAN relaxed them with quicker settings: a 2×2×2 k-mesh, a smearing of 0.2 eV, coarser grids, larger cores for a host's late metals, and plane waves that fade out around 390 eV. r²SCAN's energies are single points at those structures, on a 6×6×6 mesh (interpolated from a coarser one) with that cutoff at 570 eV and a search for lower electronic and magnetic states, and are extrapolated from a smearing of 0.1 eV to none. PBEsol, RPBE and optB86b-vdW gave single points on the coarse mesh, with spin only where r²SCAN has moments and with those structures stretched to each one's own lattice, and take r²SCAN's correction for the mesh.", "definitions": "A solution energy is that of putting one guest atom in the crystal, and is positive where that costs energy. The guest comes from rhombohedral Sb. A removed host atom goes to a reservoir at either of two limits. Each is where the host meets that pure element (face-centred cubic Pt; face-centred cubic Al) or, if that comes first, where the other element's vacancies cost nothing. Each method has its own limits, which are named as in r²SCAN. These are outer bounds, which ignore antisites, the host's other compounds and any that the guest would form. A relaxation volume is by how much the defect would swell a free crystal, from the cell's pressure. The strain energy is roughly what that swelling would take off the solution energy, and hasn't been taken off. A route's highest saddle includes the making of any vacancy, and so is its activation energy in equilibrium, along its easiest direction. Routes and sites that aren't listed aren't compared, and may be lower.", "known_errors": "These solution energies haven't been checked against measurements. In compounds, activation energies were on average 51% off the measured ones, and 9 of 10 were too high. That misses our mark for the values. In tests, a final mesh 1.6 times as dense moved 9 solution energies by 0.03 eV on average (0.9% of their size, and 0.06 eV at most). Cells of twice the size moved 15 solution energies by 0.05 eV on average (1.4% of their size, and 0.19 eV at most). VASP in our DFT code's place moved 9 solution energies by 0.01 eV on average (0.3% of their size, and 0.03 eV at most).", "host": {"name": "PtAl₂", "structure": "fluorite", "space_group": "Fm-3m (225)", "r²SCAN lattice constants, Å": [5.906, 5.906, 5.906], "r²SCAN bulk modulus, GPa": 141, "supercell": "96 sites, at least 11.81 Å from their images", "formation energy, eV per atom": {"r²SCAN": -0.97, "PBEsol": -0.87, "RPBE": -0.88, "optB86b-vdW": -0.88}, "r²SCAN mean Bader charges, e": {"Pt": -4.03, "Al": 2.02}, "r²SCAN chemical potentials, in eV from the pure elements'": {"Pt-rich": {"Pt": 0.0, "Al": -1.45}, "Al-rich": {"Pt": -2.9, "Al": 0.0}}}, "sites": {"on the Pt site": {"solution energy, eV": {"against pure Pt": {"r²SCAN": 2.51, "PBEsol": 2.36, "RPBE": 2.45, "optB86b-vdW": 2.45}, "Pt-rich": {"r²SCAN": 2.51, "PBEsol": 2.36, "RPBE": 2.45, "optB86b-vdW": 2.45}, "Al-rich": {"r²SCAN": -0.39, "PBEsol": -0.24, "RPBE": -0.19, "optB86b-vdW": -0.2}}, "agreement": "r²SCAN, PBEsol, RPBE and optB86b-vdW put its value against pure Pt from 2.36 to 2.51 eV, a spread of 6% of r²SCAN's value.", "in r²SCAN": {"guest's nearest atoms' distances, Å": {"Al": [2.79, 2.79, 2.79, 2.79, 2.79, 2.79, 2.79, 2.79]}, "guest's Bader charge, e": -2.29, "guest's Bader volume, Å³": 37.9, "guest's moment, μB": 0.0, "relaxation volume, Å³": 13.9, "those distances in the perfect crystal, Å": {"Al": [2.56, 2.56, 2.56, 2.56, 2.56, 2.56, 2.56, 2.56]}, "guest's distance from the site, Å": 0.0, "largest move of a host atom, Å": 0.23, "strain energy of the fixed cell, eV": 0.05, "atoms around the guest (x y z from it, Å)": "Al 1.61 -1.61 -1.61; Al -1.61 -1.61 1.61; Al -1.61 -1.61 -1.61; Al -1.61 1.61 -1.61; Al 1.61 -1.61 1.61; Al 1.61 1.61 -1.61; Al 1.61 1.61 1.61; Al -1.61 1.61 1.61"}}, "on the Al site": {"solution energy, eV": {"against pure Al": {"r²SCAN": 1.02, "PBEsol": 0.88, "RPBE": 1.0, "optB86b-vdW": 1.07}, "Pt-rich": {"r²SCAN": -0.43, "PBEsol": -0.41, "RPBE": -0.32, "optB86b-vdW": -0.25}, "Al-rich": {"r²SCAN": 1.02, "PBEsol": 0.88, "RPBE": 1.0, "optB86b-vdW": 1.07}}, "agreement": "r²SCAN, PBEsol, RPBE and optB86b-vdW put its value against pure Al from 0.88 to 1.07 eV, a spread of 19% of r²SCAN's value.", "in r²SCAN": {"guest's nearest atoms' distances, Å": {"Pt": [2.64, 2.64, 2.64, 2.64], "Al": [3.01, 3.01, 3.01, 3.02, 3.02, 3.02]}, "guest's Bader charge, e": 0.28, "guest's Bader volume, Å³": 21.8, "guest's moment, μB": 0.0, "relaxation volume, Å³": 8.1, "those distances in the perfect crystal, Å": {"Pt": [2.56, 2.56, 2.56, 2.56], "Al": [2.95, 2.95, 2.95, 2.95, 2.95, 2.95]}, "guest's distance from the site, Å": 0.0, "largest move of a host atom, Å": 0.09, "strain energy of the fixed cell, eV": 0.02, "atoms around the guest (x y z from it, Å)": "Pt 1.53 -1.52 -1.52; Pt -1.52 1.53 -1.52; Pt -1.52 -1.52 1.53; Pt 1.52 1.53 1.53; Al -3.01 0.00 0.00; Al 0.00 -3.01 0.00; Al 0.00 0.00 -3.01; Al 3.02 0.00 0.00; Al 0.00 3.02 0.00; Al 0.00 0.00 3.02"}}}, "compared": {"Pt-rich": {"lowest of these sites": {"r²SCAN": "Al site", "PBEsol": "Al site", "RPBE": "Al site", "optB86b-vdW": "Al site"}, "each route's highest saddle over the guest on its lowest site, eV": {"by Al vacancies": {"r²SCAN": 2.08, "PBEsol": 2.13, "RPBE": 1.68, "optB86b-vdW": 1.86}}}, "Al-rich": {"lowest of these sites": {"r²SCAN": "Pt site", "PBEsol": "Pt site", "RPBE": "Pt site", "optB86b-vdW": "Pt site"}, "each route's highest saddle over the guest on its lowest site, eV": {"by Al vacancies": {"r²SCAN": 4.94, "PBEsol": 4.55, "RPBE": 4.19, "optB86b-vdW": 4.46}}}}, "run_times": ["r²SCAN relaxation of the perfect supercell, in our DFT code (96 atoms): 54 s on 16 vCPUs (Intel Xeon).", "r²SCAN single points at the full cutoff, on the fine mesh with a search for lower electronic states, and on the coarse mesh, in our DFT code, 3 runs (96 atoms): 28 to 35 s each on one H100.", "single points in PBEsol, RPBE, optB86b-vdW, in our DFT code, 3 runs (96 atoms): 10 to 12 s each on one H100.", "relaxations of a reference crystal or molecule in each functional, in our DFT code, 8 runs (1 to 6 atoms): 6 to 62 s each on 8 vCPUs (AMD EPYC).", "a search for single sites' forms with the learned potential PET-OMat-S 1.0, which only proposes structures, 2 runs (96 atoms): 46 to 54 s each on 4 vCPUs (AMD EPYC).", "r²SCAN relaxations of one site, in our DFT code, 2 runs (96 atoms): 31 to 36 s each on 8 vCPUs (AMD EPYC 9755)."]}